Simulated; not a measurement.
{"formula": "Po", "space_group": "R-3m", "property": "Bader charges", "method": {"name": "r²SCAN+rVV10, with Bader's analysis of the density", "program": "our DFT code", "known_error": "In our tests on over 100 crystals, our DFT code's and VASP's mean charges of an element differed by 0.01 e in the median, and by about 0.3 e at most, in perchlorates, where our DFT code's match a calculation with all the electrons."}, "notes": ["A Bader charge is not an oxidation state: in a salt it's usually smaller, and in an alloy it also counts how the atoms share the space.", "Our own script averages the atoms' charges, and gives any maximum of the density on a bond between two like atoms of a non-metal or metalloid to those atoms.", "Electrons between the atoms, as in an electride, count as an atom's unless the density has a maximum there.", "The values leave out spin–orbit coupling.", "The remaining notes are on the crystal's structure and ground state.", "A real form can lie above another if it is made at high pressure or temperature. DFT can also misrank two forms, as r²SCAN puts rutile above anatase, and hcp Co above bcc."], "caution": "The crystal's structure or ground state is in some doubt; see the notes after the results.", "structure": {"cell": {"a": 4.719, "c": 5.668}, "sites": [["Po", "3a", 0, 0, 0]], "relaxed_in": "r²SCAN+rVV10", "starting_structure": "a measured one from the Crystallography Open Database"}, "values": {"mean_charges_e": {"Po": 0.0}, "mean_basin_volumes_Å3": {"Po": 36.4}}, "ground_state": {"method": "r²SCAN+rVV10", "program": "our DFT code", "energy_above_hull_meV_per_atom": 24, "magnetic_order": "none"}, "notes_on_the_results": {"notes": ["The remaining notes are on the crystal's structure and ground state.", "The crystal's relaxation moved far from the starting structure.", "Its cell's c ends 15% longer than in the measured structure from which it began, which is beyond the usual error.", "The crystal's structure is within 0.1 Å of space group Pm-3m.", "The crystal lies 24 meV per atom above another structure of this formula, one built by analogy with a form of Te, in space group P3_221."]}, "run_times": {"this_property": ["Our DFT code, r²SCAN+rVV10 single point with Bader charges (1 atom, 6,912 k-points): 11 s on 4 vCPUs (AMD EPYC)."]}}